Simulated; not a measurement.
{"film": "amorphous La₂Si₂O₇", "gas": "HCl", "bond": "La–O", "reaction": "La–O + HCl → La–Cl + H–O", "method": "Plane-wave PAW DFT in VASP 6.6.1, at Γ, in fixed periodic cells with one molecule and no spin. The learned potential PET-MAD, with D3(BJ), proposed paths from each bond's roomiest sides, chose the bonds that DFT repeats, and chose the optimiser's steps. r²SCAN+rVV10 converged every minimum and saddle on its own forces at 400 eV, and relaxed down both sides of each saddle. Vibrations, and the energies that an outcome or a doubt quotes, are also at those settings. The other energies are single points at those structures, at 600 eV and with harder PAW datasets for most non-metals, in r²SCAN+rVV10, r²SCAN, rev-vdW-DF2 and PBE0-D3(BJ), of which the last three may prefer other structures. The top and the products were also tried as a triplet and with opposed spins, in r²SCAN+rVV10.", "cells": "The film is modelled by 6 periodic cells, with no surface, which were chosen from 8 for a low energy, a wide gap and few dangling bonds. First the learned potential PET-MAD-S 1.6 quenched them from the melt at a median of about 70 K/ps, with springs to keep hot anions from pairing. r²SCAN, in an earlier build of our DFT code, then aged each by keeping whichever of over 100 local disturbances lowered it, and r²SCAN+rVV10 relaxed it to zero stress. This record uses 3 of them, with their atoms relaxed again in VASP.", "atoms_in_a_cell": {"La": 20, "O": 70, "Si": 20}, "check_against_measurements": "These reactions missed our check against the literature, which is thin, and covers only H₂O and H₂ at Si–O, Ge–O, Si–Si and Si–N. With zero-point energies, r²SCAN+rVV10's lowest energies of reaction were 0.5 to 1.6 eV under four measured enthalpies, in silica, a sodium silicate and amorphous silicon, with one sign right. That mean error of 1.1 eV, or 530% of their size, misses both our first mark of 35% and the looser 0.3 eV that replaced it. Looking afterwards, we found each measured value between our lowest and typical ones, so these quickly made cells' most strained bonds are probably weaker than those that such measurements see. Only two of three measured orders were right, as H₂ came out harder to free from silicon than from its nitride. Two barriers met their mark of 25% on average, which says little: H₂'s release from silicon was 36% too high, and SiO₂'s typical barrier for H₂O matched a value that a model only extrapolates from the growth of cracks.", "known_errors": "In 14 such reactions of small molecules, all four functionals put the top too low against CCSD(T), by 0.16 to 0.23 eV on average (12 to 18%). So their agreement doesn't bound the error, and a rate may be 10³ to 10⁴ times too high at 25 °C, though tunnelling would raise the true one. Their energies of reaction were 0.03 to 0.05 eV off (4 to 8%). At 26 bonds in films, none of them a sulphide or selenide, our second DFT code agreed in r²SCAN+rVV10 to about 0.01 eV (1 to 2%). So did a 2×2×2 mesh, but for In₂O₃ and silicon's Si–Si, where it was 0.05 to 0.08 eV higher (3 to 13%). The search can miss the molecule's lowest pose near a bond, which leaves a barrier too low. The rest is by the learned potential. In a cell twice as wide, tops moved by 0.05 eV on average (3%) and products by 0.08 eV (13%), mostly down. The choice of random bonds leaves a typical value unsure by about 0.2 eV (11% of a top, and 27% of an energy of reaction), and a lowest value depends on these cells' few most strained bonds. The search is less sure in a film with a metal. In three of six such cases, twice the effort found a top or products 0.3 to 0.4 eV lower (about half the lowest values' mean size). It moved medians by up to 0.4 eV (45% of their mean size) for H₂O, and by up to 1.9 eV (160%) for HBr in Al₂O₃, so a large molecule's typical values in a dense film mean little.", "definitions": "The molecule H–Y splits across one of the film's bonds M–X, to give M–Y and X–H. Here M is La, X is O, and Y is the molecule's Cl. At a metal, Y usually ends among several cations, of which M is only one and needn't be the nearest, so a film's different bonds can give much the same products. Energies over the free gas include the strain of making room in a cell of fixed volume, which a surface would spare, and which can outweigh the bonds' own energies in a dense film or for a large molecule. The molecule reacts alone, inside the film. A second molecule, a surface, a charge or a radical can lower the barrier greatly. Other reactions, as where H goes to an atom that isn't bonded to M, weren't searched, and may be easier or end lower. These products too may lie lower once they have moved further apart. The top is the path's highest saddle, and the barrier counts from the lowest minimum found before it, which is usually the intact molecule near the bond or bound to M. Its way through the film to that minimum isn't included, and may be the slower step. The potential also proposed other forms of the molecule and of the products near the path's two ends, and the ways between those and the path weren't followed. The energy of reaction is that of the products' lowest form found. Where the film relaxed lower once the gas was taken away, energies count from that. Rates are for one bond, by harmonic transition-state theory, with no tunnelling or back reaction. Only the molecule, M, X and X's own H vibrate, none more softly than 60 cm⁻¹. A prefactor goes with the barrier as given, and so holds the zero-point term. The rate at 1 bar is the rate once there times the chance that a molecule is there, in equilibrium with an ideal gas, and free energies have each gas at 1 bar. The film needn't last at these temperatures.", "search": "The cells have 403 such bonds. The potential searched 24 at random, and 24 more whose tops or products were their cell's lowest in a quicker look at the rest. At the random ones it found the molecule falling apart once it was put there at 17, the molecule splitting at another bond first at 4 and products that didn't last at 3. Those counts aren't DFT's.", "summary_eV": {"the lowest top over the free gas": {"note": "Of the 6 bonds studied, the molecule falls apart with no barrier once it's put there at 5 and falls apart from a start with the bond already open at 1. The lowest start from which it falls apart lies about 0.6 eV under the free gas, in r²SCAN+rVV10. By the potential, the molecule splits at another bond first at 4 of 24 random bonds, so it may have easier ways to react."}, "the barrier at the bond with the lowest top": {"note": "Of the 6 bonds studied, the molecule falls apart with no barrier once it's put there at 5 and falls apart from a start with the bond already open at 1. By the potential, the molecule splits at another bond first at 4 of 24 random bonds, so it may have easier ways to react."}, "the lowest energy of reaction": {"r²SCAN+rVV10": -1.95, "r²SCAN": -1.58, "rev-vdW-DF2": -1.7, "PBE0-D3(BJ)": -1.93, "note": "M and X stay bonded."}, "a typical top over the free gas": {"note": "Of the 3 typical bonds studied, the molecule falls apart with no barrier once it's put there at 2 and falls apart from a start with the bond already open at 1."}, "a typical barrier": {"note": "None is given at a metal, where it would mostly measure dragging a bound molecule from another cation to a crowded bond."}, "a typical energy of reaction": {"r²SCAN+rVV10": -0.15, "r²SCAN": 0.23, "rev-vdW-DF2": 0.06, "PBE0-D3(BJ)": -0.15, "note": "It's over 3 bonds. M and X stay bonded at 2 of them. A doubt at one of them: With the gas taken from the path's start, the film relaxes to a form 0.76 eV over its first, so energies over the bare film may be too high by as much."}}, "methods_agree_on": {"the sign of the lowest energy of reaction": true, "the sign of a typical energy of reaction": false, "the order of their energies of reaction": true}, "bonds": [{"cell": 1, "atoms_M_and_X": [14, 78], "chosen_for": "being typical", "outcome": "Once put beside the bond, the molecule falls apart with no barrier. It was let go from a structure that the potential had relaxed with the molecule held together, which is no minimum, and which r²SCAN+rVV10 at 400 eV puts about 1.2 eV over the free gas. M and X stay bonded in the products.", "over_the_free_gas_and_the_bare_film_eV": {"products": {"r²SCAN+rVV10": 0.14, "r²SCAN": 0.5, "rev-vdW-DF2": 0.34, "PBE0-D3(BJ)": 0.02}}, "r²SCAN+rVV10": {"zero-point_energies_to_add_eV": {"products": 0.15}, "bare_film": {"M's_neighbours_Å": "O 2.41, O 2.45, O 2.50, O 2.51, O 2.51, O 2.64, O 2.66", "X's_neighbours_Å": "Si 1.64, La 2.51, La 2.53", "angles_at_X_from_M_degrees": [97, 136], "distances_Å": {"M–X": 2.51}, "Bader_charges": {"M": 2.21, "X": -1.54}, "gap_at_Γ_eV": {"r²SCAN+rVV10": 4.9, "PBE0-D3(BJ)": 6.96}}, "products": {"distances_Å": {"M–X": 2.85, "M–Y": 2.98, "Y–H": 1.85, "X–H": 1.0}, "Bader_charges": {"M": 2.2, "X": -1.48, "Y": -0.72, "H": 0.62}, "Y's_neighbours_Å": "La 2.90, La 2.98, La 3.17", "other_bonds_changed": {"made": {"La–O(X)": 1, "La–Cl(Y)": 2, "La(M)–O": 1, "La–O": 1}, "parted": {"La–O": 4, "La–O(X)": 1, "La(M)–O": 1}}, "gap_at_Γ_eV": {"r²SCAN+rVV10": 4.96, "PBE0-D3(BJ)": 7.1}}, "atoms_about_M_in_the_products_Å": "La(M) 0.00 0.00 0.00; O 1.95 1.08 -0.81; O -2.40 0.34 0.19; O 1.87 -1.56 -0.12; O -0.66 -1.51 1.95; O 1.35 0.12 2.20; O(X) -0.96 -2.54 -0.86; H(H) -0.39 -2.34 -1.65; O -1.05 1.82 -2.05; Cl(Y) 0.12 -0.99 -2.81; La 0.80 -3.56 0.76; Si -2.55 -2.82 -1.37; O -3.42 -2.35 -0.14; O -3.03 -1.77 -2.57; O 2.23 0.07 -4.16; O -2.56 -4.34 -1.87; La -0.22 -2.29 -5.39", "rates": {"25 °C": {"free_energy_of_reaction_eV": 0.73}, "400 °C": {"free_energy_of_reaction_eV": 1.32}, "900 °C": {"free_energy_of_reaction_eV": 2.09}}}, "doubts": ["Some of these results are doubtful; see the notes after them."], "notes_on_the_results": {"doubts": ["With the gas taken from the path's start, the film relaxes to a form 0.76 eV over its first, so energies over the bare film may be too high by as much."]}}, {"cell": 1, "atoms_M_and_X": [18, 65], "chosen_for": "being typical", "outcome": "Once put beside the bond, the molecule falls apart with no barrier. It was let go from a structure that the potential had relaxed with the molecule held together, which is no minimum, and which r²SCAN+rVV10 at 400 eV puts about 1.1 eV over the free gas. The products' lowest form is 0.42 eV under the path's own end. M and X stay bonded in the products.", "over_the_free_gas_and_the_bare_film_eV": {"products": {"r²SCAN+rVV10": -0.43, "r²SCAN": -0.06, "rev-vdW-DF2": -0.21, "PBE0-D3(BJ)": -0.47}}, "r²SCAN+rVV10": {"zero-point_energies_to_add_eV": {"products": 0.13}, "bare_film": {"M's_neighbours_Å": "O 2.39, O 2.41, O 2.43, O 2.44, O 2.45, O 2.54, O 2.64, O 3.03", "X's_neighbours_Å": "Si 1.64, La 2.52, La 2.64, La 2.86", "angles_at_X_from_M_degrees": [94, 98, 113], "distances_Å": {"M–X": 2.64}, "Bader_charges": {"M": 2.22, "X": -1.56}, "gap_at_Γ_eV": {"r²SCAN+rVV10": 4.9, "PBE0-D3(BJ)": 6.96}}, "products": {"distances_Å": {"M–X": 2.75, "M–Y": 2.82, "Y–H": 3.81, "X–H": 1.05}, "Bader_charges": {"M": 2.21, "X": -1.52, "Y": -0.74, "H": 0.66}, "Y's_neighbours_Å": "La 2.82, La 2.94, La 3.02, La 3.18, La 3.46", "other_bonds_changed": {"made": {"La–Cl(Y)": 3}, "parted": {"La–O(X)": 1, "La–O": 1}}, "gap_at_Γ_eV": {"r²SCAN+rVV10": 4.85, "PBE0-D3(BJ)": 6.97}}, "atoms_about_M_in_the_products_Å": "La(M) 0.00 0.00 0.00; O 0.35 1.70 1.68; O -2.05 1.22 -0.44; O 1.24 1.94 -0.82; O -1.61 -0.49 1.80; O 2.29 -0.42 -0.89; O -1.96 -1.39 -0.97; O(X) 0.29 -2.68 -0.54; Cl(Y) 0.00 -0.04 -2.82; O 0.63 -1.77 2.33; Si -1.25 -2.82 -1.20; H(H) 1.19 -3.10 -0.89; La 2.65 -1.80 -2.83; O -1.17 -3.08 -2.81; La -2.86 -0.52 -3.25; O -1.94 -3.93 -0.27; O 2.53 -3.59 -1.35; La -0.08 -4.43 1.44; O 0.87 -2.32 -4.39; O 1.14 1.84 -4.67; O -1.69 0.29 -5.23; O 1.90 -5.31 0.54; Si 3.13 -4.77 -0.42", "rates": {"25 °C": {"free_energy_of_reaction_eV": 0.14}, "400 °C": {"free_energy_of_reaction_eV": 0.76}, "900 °C": {"free_energy_of_reaction_eV": 1.56}}}}, {"cell": 3, "atoms_M_and_X": [11, 74], "chosen_for": "being typical", "outcome": "With the bond already open, the molecule falls apart. It was let go from a structure that the potential had relaxed with the molecule held together, which is no minimum, and which r²SCAN+rVV10 at 400 eV puts about 1.1 eV over the free gas. ", "over_the_free_gas_and_the_bare_film_eV": {"products": {"r²SCAN+rVV10": -0.15, "r²SCAN": 0.24, "rev-vdW-DF2": 0.05, "PBE0-D3(BJ)": 0.01}}, "r²SCAN+rVV10": {"zero-point_energies_to_add_eV": {"products": 0.17}, "bare_film": {"M's_neighbours_Å": "O 2.39, O 2.40, O 2.41, O 2.44, O 2.46, O 2.49", "X's_neighbours_Å": "Si 1.63, La 2.46, La 2.51", "angles_at_X_from_M_degrees": [120, 132], "distances_Å": {"M–X": 2.46}, "Bader_charges": {"M": 2.26, "X": -1.54}, "gap_at_Γ_eV": {"r²SCAN+rVV10": 4.59, "PBE0-D3(BJ)": 6.68}}, "products": {"distances_Å": {"M–X": 4.97, "M–Y": 3.01, "Y–H": 2.13, "X–H": 0.97}, "Bader_charges": {"M": 2.24, "X": -1.47, "Y": -0.72, "H": 0.64}, "Y's_neighbours_Å": "La 2.85, La 2.95, La 3.01", "other_bonds_changed": {"made": {"La–O": 4, "La–O(X)": 2, "La–Cl(Y)": 2}, "parted": {"La–O": 3, "La–O(X)": 1}}, "gap_at_Γ_eV": {"r²SCAN+rVV10": 4.56, "PBE0-D3(BJ)": 6.67}}, "atoms_about_M_in_the_products_Å": "La(M) 0.00 0.00 0.00; O -0.99 -1.59 1.44; O -1.58 1.81 0.01; O -0.16 0.95 2.31; O 2.40 -0.63 -0.41; O 0.84 1.37 -1.96; O -1.01 -0.24 -2.74; O -2.90 -0.37 -0.46; O 0.83 -2.59 -1.23; Cl(Y) 2.13 1.89 0.98; La 3.12 1.05 -2.49; La 4.15 -0.20 1.51; O 1.15 4.11 -1.18; H(H) 3.84 2.59 -0.08; O(X) 3.84 3.00 -0.96; O 4.96 0.60 -0.78; La 1.47 4.27 2.41; Si 2.78 4.30 -1.09; O 2.93 5.19 0.26; O 3.19 4.73 -2.57; La 6.40 2.94 -2.16", "rates": {"25 °C": {"free_energy_of_reaction_eV": 0.45}, "400 °C": {"free_energy_of_reaction_eV": 1.04}, "900 °C": {"free_energy_of_reaction_eV": 1.8}}}}, {"cell": 3, "atoms_M_and_X": [12, 85], "chosen_for": "low products", "outcome": "Once put beside the bond, the molecule falls apart with no barrier. It was let go from a structure that the potential had relaxed with the molecule held together, which is no minimum, and which r²SCAN+rVV10 at 400 eV puts about 0.4 eV under the free gas. M and X stay bonded in the products.", "over_the_free_gas_and_the_bare_film_eV": {"products": {"r²SCAN+rVV10": -1.95, "r²SCAN": -1.58, "rev-vdW-DF2": -1.7, "PBE0-D3(BJ)": -1.93}}, "r²SCAN+rVV10": {"zero-point_energies_to_add_eV": {"products": 0.15}, "bare_film": {"M's_neighbours_Å": "O 2.16, O 2.36, O 2.58, O 2.64, O 2.74, O 2.79", "X's_neighbours_Å": "La 2.16, La 2.29, La 2.64", "angles_at_X_from_M_degrees": [127, 138], "distances_Å": {"M–X": 2.16}, "Bader_charges": {"M": 2.17, "X": -1.31}, "gap_at_Γ_eV": {"r²SCAN+rVV10": 4.59, "PBE0-D3(BJ)": 6.68}}, "products": {"distances_Å": {"M–X": 2.34, "M–Y": 2.85, "Y–H": 2.82, "X–H": 0.98}, "Bader_charges": {"M": 2.21, "X": -1.33, "Y": -0.75, "H": 0.61}, "Y's_neighbours_Å": "La 2.85, La 3.05", "other_bonds_changed": {"made": {"La–Cl(Y)": 1}, "parted": {"La–O": 1}}, "gap_at_Γ_eV": {"r²SCAN+rVV10": 4.65, "PBE0-D3(BJ)": 6.73}}, "atoms_about_M_in_the_products_Å": "La(M) 0.00 0.00 0.00; O(X) 1.06 -1.70 -1.22; O -0.96 0.56 -2.09; O -1.34 -0.63 2.16; O -2.34 -1.18 -0.02; O 1.17 0.83 2.28; H(H) 1.89 -1.78 -0.71; O 1.42 -1.67 1.75; Cl(Y) 2.65 0.92 -0.52; La 0.32 -3.76 -2.24; O 4.07 -1.96 -0.57; La 3.48 -1.76 -2.96; O 2.67 -3.84 -1.82", "rates": {"25 °C": {"free_energy_of_reaction_eV": -1.37}, "400 °C": {"free_energy_of_reaction_eV": -0.82}, "900 °C": {"free_energy_of_reaction_eV": -0.11}}}}, {"cell": 3, "atoms_M_and_X": [15, 67], "chosen_for": "a low top", "outcome": "Once put beside the bond, the molecule falls apart with no barrier. It was let go from a structure that the potential had relaxed with the molecule held together, which is no minimum, and which r²SCAN+rVV10 at 400 eV puts about 0.6 eV under the free gas. M and X stay bonded in the products.", "over_the_free_gas_and_the_bare_film_eV": {"products": {"r²SCAN+rVV10": -1.45, "r²SCAN": -1.08, "rev-vdW-DF2": -1.24, "PBE0-D3(BJ)": -1.4}}, "r²SCAN+rVV10": {"zero-point_energies_to_add_eV": {"products": 0.14}, "bare_film": {"M's_neighbours_Å": "O 2.40, O 2.43, O 2.43, O 2.45, O 2.64, O 2.77, O 2.85, O 2.97, O 2.99", "X's_neighbours_Å": "Si 1.61, La 2.35, La 2.43", "angles_at_X_from_M_degrees": [103, 110], "distances_Å": {"M–X": 2.43}, "Bader_charges": {"M": 2.23, "X": -1.54}, "gap_at_Γ_eV": {"r²SCAN+rVV10": 4.59, "PBE0-D3(BJ)": 6.68}}, "products": {"distances_Å": {"M–X": 2.68, "M–Y": 3.22, "Y–H": 2.33, "X–H": 0.98}, "Bader_charges": {"M": 2.22, "X": -1.48, "Y": -0.75, "H": 0.65}, "Y's_neighbours_Å": "La 2.87, La 3.22, La 3.30", "other_bonds_changed": {"made": {"La–Cl(Y)": 2}, "parted": {"La–O": 1}}, "gap_at_Γ_eV": {"r²SCAN+rVV10": 4.77, "PBE0-D3(BJ)": 6.86}}, "atoms_about_M_in_the_products_Å": "La(M) 0.00 0.00 0.00; O 0.91 -0.31 2.14; O -0.62 -2.16 0.88; O -2.25 0.06 1.07; O -1.71 -1.00 -1.54; O(X) -1.33 2.04 -1.12; O 2.42 1.27 0.62; O 1.03 1.51 -2.18; H(H) -1.50 2.52 -0.28; O 1.68 -1.27 -2.12; Cl(Y) -0.56 2.58 1.85; Si -0.02 2.70 -1.96; O 0.57 3.73 -0.90; La -3.37 0.87 -2.10; La -3.14 1.48 2.47; O -4.16 2.28 0.41; O -0.58 3.35 -3.33", "rates": {"25 °C": {"free_energy_of_reaction_eV": -0.88}, "400 °C": {"free_energy_of_reaction_eV": -0.31}, "900 °C": {"free_energy_of_reaction_eV": 0.41}}}}, {"cell": 3, "atoms_M_and_X": [16, 64], "chosen_for": "a low top", "outcome": "Once put beside the bond, the molecule falls apart with no barrier. It was let go from a structure that the potential had relaxed with the molecule held together, which is no minimum, and which r²SCAN+rVV10 at 400 eV puts about 0.6 eV under the free gas. M and X stay bonded in the products.", "over_the_free_gas_and_the_bare_film_eV": {"products": {"r²SCAN+rVV10": -1.45, "r²SCAN": -1.1, "rev-vdW-DF2": -1.25, "PBE0-D3(BJ)": -1.47}}, "r²SCAN+rVV10": {"zero-point_energies_to_add_eV": {"products": 0.15}, "bare_film": {"M's_neighbours_Å": "O 2.31, O 2.39, O 2.41, O 2.48, O 2.54, O 2.71, O 2.73", "X's_neighbours_Å": "Si 1.63, La 2.41, La 2.66", "angles_at_X_from_M_degrees": [97, 121], "distances_Å": {"M–X": 2.41}, "Bader_charges": {"M": 2.23, "X": -1.55}, "gap_at_Γ_eV": {"r²SCAN+rVV10": 4.59, "PBE0-D3(BJ)": 6.68}}, "products": {"distances_Å": {"M–X": 2.71, "M–Y": 3.34, "Y–H": 2.09, "X–H": 0.99}, "Bader_charges": {"M": 2.23, "X": -1.48, "Y": -0.75, "H": 0.63}, "Y's_neighbours_Å": "La 2.93, La 3.19, La 3.34", "other_bonds_changed": {"made": {"La–Cl(Y)": 2}}, "gap_at_Γ_eV": {"r²SCAN+rVV10": 4.74, "PBE0-D3(BJ)": 6.83}}, "atoms_about_M_in_the_products_Å": "La(M) 0.00 0.00 0.00; O -0.07 -2.24 0.65; O 0.63 2.09 0.83; O -2.19 -1.07 -0.27; O 2.40 -0.72 0.40; O -0.63 -0.04 2.60; O(X) -0.09 1.65 -2.15; O -2.04 1.46 1.04; H(H) 0.14 0.88 -2.72; Si -1.65 -2.47 0.37; Cl(Y) -0.58 -1.04 -3.12; O -2.84 1.19 -1.91; Si -1.68 2.11 -2.56; La 1.84 3.50 -0.89; O -1.65 3.60 -1.83; La -3.31 -1.99 -2.65; O -1.92 2.17 -4.14", "rates": {"25 °C": {"free_energy_of_reaction_eV": -0.88}, "400 °C": {"free_energy_of_reaction_eV": -0.31}, "900 °C": {"free_energy_of_reaction_eV": 0.42}}}}], "run_times": ["r²SCAN+rVV10 relaxation of the film alone, in VASP, 3 runs (110 atoms): 386 to 2,572 s each on 16 vCPUs (AMD EPYC, Intel Xeon).", "a search for the reaction's paths with the learned potential PET-MAD and D3(BJ), 3 runs (112 atoms): 4,925 to 7,357 s each on 8 vCPUs (AMD EPYC).", "r²SCAN+rVV10 search for the saddle and its two sides, in VASP, with the learned potential PET-MAD choosing the steps, 6 runs (112 atoms): 1,034 to 15,437 s each on 16 vCPUs (AMD EPYC, Intel Xeon).", "r²SCAN+rVV10 relaxation of the products, in VASP, with the learned potential PET-MAD choosing the steps, 6 runs (112 atoms): 538 to 986 s each on 16 vCPUs (AMD EPYC, Intel Xeon).", "single points in r²SCAN+rVV10, then rev-vdW-DF2, then r²SCAN, then PBE0-D3(BJ), in VASP, 9 runs (2 to 112 atoms): 176 to 7,359 s each on 16 vCPUs (AMD EPYC, Intel Xeon).", "r²SCAN+rVV10 vibrations of the reacting atoms, by finite differences, in VASP, 12 runs (110 to 112 atoms): 1,638 to 5,008 s each on 16 vCPUs (AMD EPYC, Intel Xeon).", "r²SCAN+rVV10 single points with no spin, opposed spins and as a triplet, in VASP, 6 runs (112 atoms): 1,946 to 5,949 s each on 16 vCPUs (AMD EPYC, Intel Xeon).", "r²SCAN+rVV10 relaxation of the film once the gas is taken out, in VASP, with the learned potential PET-MAD choosing the steps, 6 runs (110 atoms): 732 to 5,389 s each on 16 vCPUs (AMD EPYC, Intel Xeon).", "r²SCAN+rVV10 relaxation and vibrations of the free gas, in VASP (2 atoms): 303 s on 16 vCPUs (Intel Xeon)."]}